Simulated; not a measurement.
{"formula": "RbF", "space_group": "Fm-3m", "property": "the electronic and static permittivities, Born charges and optical vibrations at Γ", "method": {"name": "the dielectric response, starting from the crystal as relaxed in r²SCAN", "program": "our DFT code", "run_in": "r²SCAN", "as_run": ["Our DFT code calculated the response to a field and the vibrations at Γ by perturbation theory in r²SCAN, for the relaxed crystal."], "by_quantity": ["birefringence: r²SCAN, of the electrons alone, at long wavelengths; in size", "refractive index: r²SCAN, of the electrons alone, at long wavelengths"], "in_general": "Perturbation theory gives the electronic permittivity and, except in most magnets, the Born charges. Where it can't take the ground state's functional, another stands in. Harmonic vibrations give the ions' part. Against measurements, r²SCAN's electronic permittivity was typically 5% off (HSE06's 2%), at worst 31% high or 66% low, and the top frequency 3%. Across 120 crystals, r²SCAN's static permittivity was typically 4% off below 20, and 21% above. Our DFT code gives the electrons' response and force constants. A repeat uses VASP. Our own scripts take slopes where runs give only forces or Berry phases, impose symmetry and sum rules, find the modes, and apply Gonze and Lee's formulas."}, "notes": ["Our DFT code calculated the response to a field and the vibrations at Γ by perturbation theory in r²SCAN, for the relaxed crystal."], "values": {"electronic_permittivity": 2.04, "static_permittivity": 6.1, "refractive_index": 1.428, "birefringence": 0, "lowest_optical_vibration_at_Γ_in_cm⁻¹": 157, "highest_vibration_at_Γ_without_the_longitudinal_shift_in_cm⁻¹": 157, "highest_vibration_at_Γ_with_the_longitudinal_shift_in_cm⁻¹": 273}, "structure": {"cell": {"a": 5.636}, "sites": [["Rb", "4a", 0, 0, 0], ["F", "4b", 0.5, 0.5, 0.5]], "relaxed_in": "r²SCAN", "starting_structure": "a measured one from the Crystallography Open Database"}, "notes_on_the_results": {"notes": ["Electronic permittivity ε∞, with the ions held: 2.04. Well below the gap and above the vibrations, the mean gives a refractive index of 1.428.", "Born charges in e, as means over directions: Rb +1.19, F −1.19.", "Static permittivity, with the ions free and the cell held: 6.11. The ions' part comes from the vibration at 157 cm⁻¹, whose kinetic energy is 82% F and 18% Rb.", "Optical vibrations at Γ, without the longitudinal shift, in cm⁻¹: 157* (×3). Those marked * are infrared-active. With the field that a long polar wave brings, the highest frequency in any direction is 273 cm⁻¹."]}, "run_times": {"this_calculation": ["Our DFT code, r²SCAN DFPT Γ-point phonons, permittivity and Born charges with their ground state (2 atoms, 6×6×6 k-mesh): 5 s on 4 vCPUs (Intel Xeon)."]}}